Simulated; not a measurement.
{"formula": "ScCo3As2", "space_group": "C2/m", "property": "orbital make-up of the electronic states", "method": {"name": "r²SCAN, with Löwdin's projections of the states", "program": "our DFT code", "known_error": "In our tests on 61 crystals, our DFT code and VASP agreed within 0.05 eV on a centre and 1 point on a share nine times in ten, but another choice of orbitals often changes a share by 10 to 60% of itself, and typically moves a centre by 0.1 eV, or by 0.3 for an early metal's d and 0.7 for a metal's p."}, "notes": ["Our DFT code projects the states on free atoms' orbitals, made orthogonal by Löwdin's method, and our own script averages over energy, so counts and shares are approximate.", "A shell's centre is the mean energy of the middle 80% of its filled states, over all its element's atoms, and its marks are the means around their 10% and 90% points. Its count includes its share of the bonds, so a formally empty shell has one too.", "Energies are from the Fermi level, and states are counted down to −12 eV, or −17 for Sc 3d, As 4s and As 4p. A shell may have gaps between its marks, so its centre is a mean and needn't be a level. Weight in a distant band can pull a mark far out, and the centre too.", "Densities of states are of both spins, and are converged to about 5%, except beside narrow peaks and in dips. Those at the Fermi level are averaged over about 0.1 eV, so beside a steep edge they take in its tail.", "The rest of the states lies in shells that aren't named, such as most elements' outer s, or in no orbital, as between the atoms. Most metals' empty p shells aren't projected on, so their neighbours' counts and shares take in part of that weight.", "The d shell of Sc is wide enough to take in part of the neighbours' states, so its weight in the filled states and at the Fermi level can be too high.", "The remaining notes are on the crystal's structure and ground state.", "r²SCAN puts the magnetic metals Cr, Fe and Co too low in energy beside many of their compounds, so one that has been made can seem unstable, most of all where that element is among its competing phases.", "r²SCAN can give a metal moments that are too large, or that the real one lacks, and can choose the wrong order."], "values": {"filled_shells": {"Sc 3d": {"electrons_per_atom": 2.0, "centre_eV": -2.53, "lower_mark_eV": -7.5, "upper_mark_eV": -0.5}, "Co 3d": {"electrons_per_atom": 8.0, "centre_eV": -1.87, "lower_mark_eV": -4.2, "upper_mark_eV": -0.6}, "As 4s": {"electrons_per_atom": 1.6, "centre_eV": -12.57, "lower_mark_eV": -13.7, "upper_mark_eV": -9.0}, "As 4p": {"electrons_per_atom": 3.8, "centre_eV": -4.95, "lower_mark_eV": -7.0, "upper_mark_eV": -2.3}}, "states_at_the_fermi_level_per_eV_per_atom": 0.57, "mean_states_per_eV_per_atom_in_ranges_from_the_fermi_level": {"−1.5 to 0 eV": 1.33, "−0.3 to 0 eV": 0.63, "0 to 0.3 eV": 0.47, "0 to 1.5 eV": 0.57}, "shares_at_the_fermi_level_percent": {"Co 3d": 71, "Sc 3d": 13, "As 4p": 11, "As 4s": 1, "the rest": 5}, "states_at_the_fermi_level_per_eV_per_atom_of_its_element": {"Sc 3d": 0.43, "Co 3d": 0.8, "As 4s": 0.018, "As 4p": 0.18}}, "structure": {"cell": {"a": 15.108, "b": 3.685, "c": 9.166, "beta": 107.32}, "sites": [["Sc", "2a", 0, 0, 0], ["Sc", "4i", 0.1567, 0, 0.6954], ["Co", "2d", 0, 0.5, 0.5], ["Co", "4i", 0.0422, 0, 0.3329], ["Co", "4i", 0.2146, 0, 0.3906], ["Co", "4i", 0.3184, 0, 0.0315], ["Co", "4i", 0.3822, 0, 0.7984], ["As", "4i", 0.1962, 0, 0.1332], ["As", "4i", 0.3599, 0, 0.5408], ["As", "4i", 0.459, 0, 0.2149]], "relaxed_in": "r²SCAN", "starting_structure": "a calculated one from the Alexandria database"}, "ground_state": {"method": "r²SCAN", "program": "our DFT code", "energy_above_hull_meV_per_atom": 105, "magnetic_order": "ferrimagnetic", "kind_of_order_is_decided_in_this_method": false}, "notes_on_the_results": {"notes": ["Within 1.5 eV of the Fermi level the density of states, per eV and atom and averaged over about 0.1 eV, is highest (1.93) at −1.20 eV. It stays above half of that from −2.83 to −0.43 eV, which reaches beyond those 1.5 eV. Within 1.5 eV of the Fermi level it is lowest (0.35) at +0.35 eV."]}, "run_times": {"this_property": ["Our DFT code, r²SCAN single point with density of states (18 atoms, 400 k-points, 2,592-point k-mesh for the density of states, spin-polarised): 7.4 min on 16 vCPUs (AMD EPYC)."]}}